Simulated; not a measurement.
{"step": "H in the O vacancy + H on a nearby anion → the vacancy + H₂, in a cell of charge +2", "site": "a vacancy of O", "place": "5.1 Å into the amorphous HfO₂ from interface 1, amorphous In₃GaZn₂O₈ under amorphous HfO₂", "stack": "amorphous HfO₂ on amorphous In₃GaZn₂O₈", "series": ["the reactions of one O vacancy (at O221, a vacancy of O) in a stack of amorphous HfO₂ on amorphous In₃GaZn₂O₈, by the reagent", "the step H in the O vacancy + H on a nearby anion → the vacancy + H₂, in a cell of charge +2, at the O vacancy of amorphous HfO₂ in a stack of amorphous HfO₂ on amorphous In₃GaZn₂O₈, by its depth at interface 1, amorphous In₃GaZn₂O₈ under amorphous HfO₂", "H in the O vacancy + H on a nearby anion → the vacancy + H₂, in a cell of charge +2, at the vacancy that O221 leaves in a stack of amorphous HfO₂ on amorphous InGa₃Zn₂O₈, and in stacks made from the same glass, by the channel's share of In among In and Ga"], "model": "The clean cell has 260 atoms and is 11.0 × 11.0 Å in the plane. It repeats 14 Å of amorphous In₃GaZn₂O₈ and 12 Å of amorphous HfO₂, with no vacuum. The periodic stack has 14 Å of amorphous In₃GaZn₂O₈ and 12 Å of amorphous HfO₂, with two abrupt interfaces and no hydrogen. Both glasses were melted and quenched together, with walls to keep their cations from mixing, on the learned potential NEP89, and then annealed on the learned potential PET-MAD, while a restraint kept the layers from polarising along the normal. This one was chosen from 8 that r²SCAN relaxed, by their energies, gaps, built-in fields and odd coordinations. It was quenched as InGaZnO₄, and In then replaced half of the Ga, evenly in depth and on the sites with more neighbours. r²SCAN aged it by keeping whichever of 812 local disturbances lowered it, and relaxed its atoms and its period at a fixed area. The glass rearranged on that replacement, with atoms moving by up to 2.3 Å, so a site may have other neighbours than in the InGaZnO₄ stack. The disorder of so small a cell leaves a built-in field of about 0.4 V/nm in the amorphous In₃GaZn₂O₈, in r²SCAN. It is one model of many possible local structures.", "method": "Plane-wave PAW DFT in our DFT code, with waves that fade out about a cutoff of 510 eV and end at 561, the one k-point (¼, ¼, ¼) and 0.01 eV of Gaussian smearing. A model of springs sketched routes for this step, with its possible partners and the sides from which they meet. A learned potential followed those, and proposed 4 routes. The meta-GGA r²SCAN took a single point at each one's top, and relaxed the ends of each, with all atoms free in a fixed lattice. It ran a climbing-image nudged elastic band of five inner images on 3 of them, and the one with about the lowest top is given, with a preference for the named bonds and for low ends. The screened hybrid HSE06 then relaxed that route's ends and band again. The values in the double range-separated hybrid HISS are single points on HSE06's structures. A charge's periodic images are removed by this study's own solution of Komsa and Pasquarello's model for layered dielectrics. A band edge is the bulk's in the same functional, lined up by the potential in its layer. Every functional's start, top and end were solved with a search for lower electronic states. This is one step at one site of one model, and another mechanism can be lower. The energies have no vibrations, tunnelling or temperature.", "known_errors": "Against 10 measured activation energies of H₂'s reaction with dangling bonds and of the H's loss, with zero-point terms, HSE06 was 0.35 eV off on average (16% of their size). That missed our marks, but beat predicting no change between like cases. The others' mean misses were: HISS 0.36 eV (17%), r²SCAN 0.39 eV (18%). At the Si and Ge of a channel, its barriers counted from H₂ in the gas were on average 0.33 eV too low (21%), and its energies to free an H atom 0.48 eV too high (18%). Some of the measured barriers count from H₂ dissolved in the oxide, which could move that first error by 0.1 eV (6%) either way. Those are all in Si, SiGe, SiC or SiO₂, and no other material's, passivant's or step's energy was checked. In 162 cases drawn at random, a wider search from another seed found a top over 0.1 eV lower in r²SCAN for 11, by up to 1.05 eV (65% of its barrier). In 124 cases, VASP's r²SCAN barrier on the same structures differed by 0.01 eV on average (0.9%).", "notes": ["In r²SCAN another route's start, with the reactants placed otherwise, lies 0.55 eV under this one's, so the barrier from there is that much higher."], "conventions": "The reaction energy is the end's less the start's. Each is this route's own local minimum, with the reactants or the products side by side, and their lowest form can lie well under it. Atoms keep their numbers in the clean stack, but for added ones and the site's own H, which follow those, and z runs across the layers. Each near atom is given in one periodic image, so a bond may cross the cell's edge. An IAO charge is an atom's charge in our DFT code's intrinsic atomic orbitals. This thin cell's gap is wider than the bulk's, so it can hold a carrier on atoms that it would leave in a thick layer.", "bonds_in_HSE06": {"broken": ["Hf164–H261", "Hf167–H261", "Hf173–O201", "O198–H262"], "formed": ["O64–Hf173", "Hf164–O201", "Hf164–H262", "H261–H262"]}, "barrier_eV": {"HSE06": 0.56, "HISS": 0.66, "r²SCAN": 0.48}, "reverse_barrier_eV": {"HSE06": 0.55, "HISS": 0.61, "r²SCAN": 0.55}, "reaction_energy_eV": {"HSE06": 0.02, "HISS": 0.05, "r²SCAN": -0.07}, "agreement_of_the_functionals": {"spread_of_the_barrier": "0.18 eV, or 32% of HSE06's barrier", "all_give_the_reaction_energy_one_sign": false}, "paths": {"HSE06": {"distance_along_it_angstrom": [0.0, 0.91, 1.78, 2.46, 3.36, 3.97, 4.54], "uncorrected_energy_eV": [0.0, 0.1, 0.31, 0.38, 0.57, 0.15, 0.02], "lengths_angstrom": {"O64–Hf173": [3.04, 3.01, 2.84, 2.71, 2.6, 2.56, 2.64], "Hf164–O201": [3.61, 3.61, 3.03, 2.42, 2.31, 2.24, 2.24], "Hf164–H261": [1.95, 1.96, 1.96, 1.97, 2.01, 2.19, 2.28], "Hf164–H262": [2.61, 2.49, 2.49, 2.45, 2.12, 2.16, 2.22], "Hf167–H261": [2.07, 2.11, 2.18, 2.24, 2.94, 2.97, 3.04], "Hf173–O201": [2.37, 2.36, 2.89, 3.39, 3.62, 3.7, 3.7], "O198–H262": [0.97, 0.97, 0.98, 0.98, 1.18, 1.77, 2.08], "H261–H262": [2.4, 1.9, 1.96, 1.94, 1.06, 0.77, 0.76]}}, "r²SCAN": {"distance_along_it_angstrom": [0.0, 0.88, 1.68, 2.42, 3.25, 3.82, 4.47], "uncorrected_energy_eV": [0.0, 0.1, 0.27, 0.35, 0.49, 0.09, -0.06], "lengths_angstrom": {"O64–Hf173": [3.03, 3.0, 2.86, 2.71, 2.62, 2.57, 2.65], "Hf164–O201": [3.6, 3.59, 3.07, 2.42, 2.32, 2.24, 2.25], "Hf164–H261": [1.94, 1.96, 1.96, 1.96, 2.0, 2.18, 2.28], "Hf164–H262": [2.61, 2.49, 2.49, 2.43, 2.13, 2.16, 2.22], "Hf167–H261": [2.07, 2.1, 2.16, 2.25, 2.9, 2.95, 3.02], "Hf173–O201": [2.39, 2.38, 2.84, 3.39, 3.59, 3.68, 3.68], "O198–H262": [0.97, 0.97, 0.98, 0.98, 1.16, 1.74, 2.08], "H261–H262": [2.4, 1.91, 1.96, 1.91, 1.09, 0.78, 0.76]}}}, "hydrogen's_vibrations_in_r²SCAN": {"moving_atoms_with_all_others_held": ["H261", "H262"], "harmonic_modes_per_cm": {"start": [473, 760, 829, 901, 1613, 3586], "top": ["529i", 603, 1147, 1186, 1449, 1709], "end": [370, 461, 493, 783, 1040, 4117]}, "zero_point_energy_to_add_eV": {"barrier": {"H": -0.128, "D": -0.091}, "reverse_barrier": {"H": -0.073, "D": -0.051}, "reaction_energy": {"H": -0.056, "D": -0.039}}}, "rates": {"about": "Estimates as (kT/h) exp(−barrier/kT), with any zero-point term above, and with no entropy or tunnelling. They are for atoms that already lie as at that end, so the supply of a reactant isn't in them. A barrier under 0.15 eV has none, nor has a path with no top between its ends, or an end that is held or that lies over a dip. The isotope ratio is from the harmonic partition functions of the modes above. An error of 0.1 eV is a factor of 18 at 125 °C, and of 6 at 400 °C.", "forward at 125 °C": {"log10_per_second": {"HSE06": 7.5, "HISS": 6.2, "r²SCAN": 8.5}, "spread_in_decades": 2.3, "rate_over_that_with_D_for_every_moving_H": 3.6}, "forward at 400 °C": {"log10_per_second": {"HSE06": 9.9, "HISS": 9.2, "r²SCAN": 10.5}, "spread_in_decades": 1.3, "rate_over_that_with_D_for_every_moving_H": 2.4}, "reverse at 125 °C": {"log10_per_second": {"HSE06": 6.9, "HISS": 6.1, "r²SCAN": 6.9}, "spread_in_decades": 0.8, "rate_over_that_with_D_for_every_moving_H": 2.8}, "reverse at 400 °C": {"log10_per_second": {"HSE06": 9.6, "HISS": 9.1, "r²SCAN": 9.6}, "spread_in_decades": 0.5, "rate_over_that_with_D_for_every_moving_H": 2.2}}, "electrons_in_HSE06": {"gap of amorphous In₃GaZn₂O₈, eV": 2.26, "start": {"iao_charges": {"H261": -0.34, "H262": 0.39, "Hf164": 1.49, "Hf167": 1.47, "O198": -0.78}}, "top": {"iao_charges": {"H261": -0.24, "H262": 0.28, "Hf164": 1.48, "Hf167": 1.5, "O198": -0.78}}, "end": {"iao_charges": {"H261": 0.02, "H262": 0.07, "Hf164": 1.54, "Hf167": 1.5, "O198": -0.8}}}, "ends_in_HSE06": {"start": [{"atom": "H261", "bonds_angstrom": {"Hf164": 1.948, "Hf167": 2.074}, "bond_angles_degrees": [145.3]}, {"atom": "H262", "bonds_angstrom": {"O198": 0.965}}, {"atom": "Hf164", "bonds_angstrom": {"O88": 1.941, "H261": 1.948, "O117": 2.02, "O248": 2.021, "O73": 2.235, "O198": 2.354}}, {"atom": "Hf167", "bonds_angstrom": {"O92": 1.941, "O254": 2.04, "H261": 2.074, "O201": 2.141, "O139": 2.166, "O243": 2.264, "O246": 2.312}}, {"atom": "O198", "bonds_angstrom": {"H262": 0.965, "Hf146": 2.286, "Hf159": 2.301, "Hf164": 2.354}, "bond_angles_degrees": [94.6, 95.1, 97.2, 98.5, 122.2, 153.6]}], "end": [{"atom": "H261", "bonds_angstrom": {"H262": 0.761}}, {"atom": "H262", "bonds_angstrom": {"H261": 0.761, "Hf164": 2.217}, "bond_angles_degrees": [85.2]}, {"atom": "Hf164", "bonds_angstrom": {"O88": 2.009, "O117": 2.032, "O248": 2.126, "O73": 2.205, "H262": 2.217, "O201": 2.243, "O198": 2.254}}, {"atom": "Hf167", "bonds_angstrom": {"O92": 1.915, "O254": 2.03, "O201": 2.073, "O139": 2.154, "O243": 2.199, "O246": 2.276}}, {"atom": "O198", "bonds_angstrom": {"Hf146": 2.051, "Hf159": 2.125, "Hf164": 2.254}, "bond_angles_degrees": [100.3, 101.2, 156.5]}]}, "near_atoms_in_HSE06_angstrom": {"start": {"H262": [-0.79, -0.16, -1.31], "H261": [0.52, -1.72, -0.04], "O198": [-0.28, 0.58, -0.95], "Hf164": [1.78, -0.58, -1.0], "O131": [-1.88, 0.01, 1.31], "Hf159": [-2.01, 1.63, 0.13], "O201": [-0.68, -3.07, -1.9], "O248": [2.88, 0.63, 0.19], "O199": [-0.45, 2.44, 1.58], "Hf146": [0.32, 2.39, -2.21], "Hf176": [-1.1, -1.02, 2.93], "O73": [2.12, 1.29, -2.18], "O126": [0.92, -1.3, 3.03], "O254": [-1.14, -2.8, 1.76], "Hf167": [-0.26, -3.63, 0.12], "O64": [-0.94, 3.17, -0.83], "O187": [-3.3, -1.38, -0.58], "O117": [1.51, -1.1, -2.94], "O88": [3.14, -1.95, -1.12], "O129": [-3.01, 1.25, -1.99], "O84": [-0.62, 1.38, -3.65], "O202": [3.19, -2.0, 1.36], "O92": [1.39, -3.93, 1.11], "Hf166": [2.03, -3.0, 2.71], "Hf143": [-2.4, 0.38, -3.98], "Zn57": [2.85, 0.16, -3.8], "O243": [-2.12, -4.64, -0.68], "O139": [0.44, -5.33, -1.02], "O246": [-0.93, -5.48, 1.34], "Hf173": [-1.15, -5.31, -2.52]}, "top, those over 0.1 Å from the start": {"H262": [0.0, 0.0, 0.0], "H261": [0.52, -0.78, 0.5], "O198": [-0.31, 0.77, -0.83], "Hf164": [1.65, -0.67, -1.15], "O201": [0.09, -2.35, -1.44], "O248": [2.82, 0.55, 0.11], "Hf146": [0.29, 2.32, -2.14], "O64": [-1.05, 3.37, -0.87], "O117": [1.78, -1.19, -3.15], "O92": [1.41, -3.81, 1.13], "Hf166": [2.02, -2.94, 2.79], "Zn57": [2.97, 0.23, -3.85], "O243": [-2.02, -4.5, -0.74], "Hf173": [-1.21, -5.57, -2.45]}, "end, those over 0.1 Å from the start": {"H262": [0.25, -0.57, 0.59], "H261": [0.84, -0.89, 0.94], "O198": [-0.23, 0.77, -0.93], "Hf164": [1.56, -0.58, -1.2], "Hf159": [-1.92, 1.59, 0.06], "O201": [0.11, -2.27, -1.37], "O248": [2.78, 0.57, 0.1], "O64": [-1.03, 3.35, -0.87], "O117": [1.74, -1.14, -3.15], "O88": [3.03, -1.94, -1.09], "O92": [1.42, -3.8, 1.14], "Hf166": [2.03, -2.94, 2.81], "Zn57": [2.98, 0.24, -3.88], "O243": [-2.03, -4.49, -0.75], "Hf173": [-1.21, -5.56, -2.47]}}, "other_routes_in_r²SCAN": ["Its top lies 0.14 eV over the given one's.", "Its top lies 0.26 eV over the given one's."], "run_times": ["r²SCAN relaxation in our DFT code (260 atoms): 135 s on 16 vCPUs (AMD EPYC).", "r²SCAN single point with a search for lower states in our DFT code, 4 runs (260 to 261 atoms): 185 to 397 s each on 32 vCPUs (AMD EPYC, Intel Xeon).", "sketches of the reaction's routes from a model of springs: 5 s on 2 vCPUs (AMD EPYC).", "searches for saddles and their ends with a learned potential, and not DFT (261 atoms): 36 s on one shared H100.", "r²SCAN single point in our DFT code, 4 runs (261 atoms): 77 to 129 s each on 16 vCPUs (AMD EPYC, Intel Xeon).", "r²SCAN relaxation of a reaction's end in our DFT code, 8 runs (261 atoms): 191 to 366 s each on 16 vCPUs (AMD EPYC, Intel Xeon).", "r²SCAN elastic band in our DFT code, 3 runs (261 atoms): 726 to 1,638 s each on 32 vCPUs (AMD EPYC, Intel Xeon).", "HSE06 relaxation in our DFT code (260 atoms): 35 s on one H200.", "HSE06 single point with a search for lower states in our DFT code (260 atoms): 1,199 s on 32 vCPUs (AMD EPYC).", "HSE06 relaxation of a reaction's end in our DFT code, 2 runs (261 atoms): 23 to 29 s each on one H200.", "HSE06 elastic band in our DFT code (261 atoms): 153 s on one H200.", "HSE06 single point with a search for lower states in our DFT code, 3 runs (261 atoms): 62 to 66 s each on one H200.", "HISS single point with a search for lower states in our DFT code, 3 runs (261 atoms): 91 to 100 s each on one H200.", "HISS single point with a search for lower states in our DFT code (260 atoms): 1,479 s on 32 vCPUs (AMD EPYC).", "r²SCAN displacements of hydrogen in our DFT code, 3 runs (261 atoms): 827 to 2,185 s each on 16 vCPUs (Intel Xeon)."]}